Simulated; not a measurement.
{"formula": "Er2Be2GeO7", "space_group": "P-42_1m", "property": "refractive index and optical absorption", "method": {"name": "r²SCAN by independent particles, moved to HSE06's gap, without excitons, local fields, phonons or spin–orbit coupling", "program": "our DFT code"}, "notes": ["The 4f electrons of Er are held in the core, so every transition from or to them is missing, and the real crystal can absorb light below these onsets.", "The onsets share the error of HSE06's gap. In our tests on 19 crystals other than halides to which it gave over 6 eV, HSE06 missed the measured gap, mostly an edge of absorption, by 0.65 eV on average, and was usually too narrow.", "The remaining notes are on the crystal's structure and ground state.", "Er is calculated as trivalent, with its 4f electrons held in the core, so their moment and levels are left out. Its PAW file is pslibrary's, regenerated with an added f projector that was set by agreement with VASP.", "The gap in r²SCAN is usually too narrow, but the 4f levels that are left out, above all Pr's and Tb's, can really lie inside a wide gap, and make the real one narrower still."], "values": {"refractive_index_at_long_wavelengths": 1.83, "electronic_permittivity": 3.33, "refractive_index_at_589_nm": 1.85, "refractive_index_at_589_nm_by_polarisation": {"across c": 1.86, "along c": 1.83}, "birefringence_at_long_wavelengths": 0.029, "birefringence_at_589_nm": 0.031, "abbe_number": 59, "onset_of_direct_absorption_at_1_per_μm_eV": 6.33, "onset_above_band_gap_eV": 0.01, "onset_of_direct_absorption_at_10_per_μm_eV": 7.16, "direct_absorption_at_589_nm_per_μm": 0, "efficiency_of_an_ideal_solar_cell_0.5_μm_thick_by_direct_absorption_percent": 0.0}, "structure": {"cell": {"a": 7.332, "c": 4.75}, "sites": [["Er", "4e", 0.1578, 0.6578, 0.4939], ["Be", "4e", 0.3643, 0.8643, 0.0498], ["Ge", "2a", 0, 0, 0], ["O", "2c", 0, 0.5, 0.8104], ["O", "4e", 0.3577, 0.8577, 0.7177], ["O", "8f", 0.0822, 0.1706, 0.78]], "relaxed_in": "r²SCAN", "starting_structure": "a measured one from the Crystallography Open Database"}, "ground_state": {"method": "r²SCAN", "program": "our DFT code", "energy_above_hull_meV_per_atom": 0, "magnetic_order_without_4f_moments": "none"}, "notes_on_the_results": {"notes": ["Every transition is moved up by 1.05 eV, which makes the least direct gap 6.31 eV, as in HSE06. That is also its band gap.", "The transition across r²SCAN's least direct gap, at Γ, is allowed: its Kane energy 2|p|²/m is 5.43 eV, as a mean over polarisations (8.1 across c and 0.00 along c). That is summed over the 2 transitions within about 0.03 eV of the lowest.", "Some polarisation reaches 1 per μm at 6.32 eV, and at 6.54 eV all of them do, a spread of 0.22 eV. By axis, it is first reached at 6.32 eV across c and 6.54 eV along c.", "Up to 13 eV, the mean ε₂, smoothed, has peaks of 2.9 at 8.3 eV and 5.6 at 10.1 eV."], "on_the_method": {"known_error": "We have no test with 4f electrons held in the core, and in our tests on 54 other crystals with direct gaps over 1.2 eV, it missed the refractive index measured below the gap by 3% on average."}}, "run_times": {"this_property": ["Our DFT code, HSE06 single point with band energies (24 atoms, 36 k-points, bands at 4 k-points): 1.9 min on 16 vCPUs (AMD EPYC).", "Our DFT code, r²SCAN single point with independent-particle optics, 2 runs (24 atoms, 72 k-points): 30 s (1 k-point for the optics, 61 empty bands) and 4.2 min (81 empty bands) on 4 vCPUs (AMD EPYC).", "Together these used 49 vCPU-minutes."]}}